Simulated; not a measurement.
{"formula": "La12Ir5Pt2", "space_group": "C2/m", "property": "orbital make-up of the electronic states", "method": {"name": "r²SCAN, with Löwdin's projections of the states", "program": "our DFT code", "known_error": "In our tests on 61 crystals, our DFT code and VASP agreed within 0.05 eV on a centre and 1 point on a share nine times in ten, but another choice of orbitals often changes a share by 10 to 60% of itself, and typically moves a centre by 0.1 eV, or by 0.3 for an early metal's d and 0.7 for a metal's p."}, "notes": ["Our DFT code projects the states on free atoms' orbitals, made orthogonal by Löwdin's method, and our own script averages over energy, so counts and shares are approximate.", "A shell's centre is the mean energy of the middle 80% of its filled states, over all its element's atoms, and its marks are the means around their 10% and 90% points. Its count includes its share of the bonds, so a formally empty shell has one too.", "Energies are from the Fermi level, and states are counted down to −12 eV, or −17 for La 5d. A shell may have gaps between its marks, so its centre is a mean and needn't be a level. Weight in a distant band can pull a mark far out, and the centre too.", "Densities of states are of both spins, and are converged to about 5%, except beside narrow peaks and in dips. Those at the Fermi level are averaged over about 0.1 eV, so beside a steep edge they take in its tail.", "The rest of the states lies in shells that aren't named, such as most elements' outer s, or in no orbital, as between the atoms. Most metals' empty p shells aren't projected on, so their neighbours' counts and shares take in part of that weight.", "The d shell of La is wide enough to take in part of the neighbours' states, so its weight in the filled states and at the Fermi level can be too high.", "The f shell of La is empty in the free atom, so its count is mixed in from other states, and its weight in the filled states and at the Fermi level depends much on the projection.", "These states are calculated without spin–orbit coupling, which would split Ir 5d and Pt 5d."], "values": {"filled_shells": {"La 5d": {"electrons_per_atom": 2.1, "centre_eV": -2.18, "lower_mark_eV": -3.9, "upper_mark_eV": -0.3}, "La 4f": {"electrons_per_atom": 0.2, "centre_eV": -2.23, "lower_mark_eV": -3.7, "upper_mark_eV": -0.3}, "Ir 5d": {"electrons_per_atom": 8.0, "centre_eV": -2.66, "lower_mark_eV": -3.4, "upper_mark_eV": -2.0}, "Pt 5d": {"electrons_per_atom": 8.9, "centre_eV": -3.75, "lower_mark_eV": -4.2, "upper_mark_eV": -3.0}}, "states_at_the_fermi_level_per_eV_per_atom": 0.78, "mean_states_per_eV_per_atom_in_ranges_from_the_fermi_level": {"−1.5 to 0 eV": 0.58, "−0.3 to 0 eV": 0.73, "0 to 0.3 eV": 0.97, "0 to 1.5 eV": 1.18}, "shares_at_the_fermi_level_percent": {"La 5d": 68, "La 4f": 6, "Ir 5d": 6, "Pt 5d": 1, "the rest": 19}, "states_at_the_fermi_level_per_eV_per_atom_of_its_element": {"La 5d": 0.84, "La 4f": 0.079, "Ir 5d": 0.17, "Pt 5d": 0.064}}, "structure": {"cell": {"a": 15.556, "b": 7.869, "c": 10.178, "beta": 107.98}, "sites": [["La", "4i", 0.0813, 0, 0.3231], ["La", "4i", 0.4725, 0, 0.6754], ["La", "8j", 0.1318, 0.2461, 0.0098], ["La", "8j", 0.1912, 0.2576, 0.6485], ["Ir", "2a", 0, 0, 0], ["Ir", "4i", 0.2763, 0, 0.5379], ["Ir", "4i", 0.2987, 0, 0.1249], ["Pt", "4h", 0, 0.2118, 0.5]], "relaxed_in": "r²SCAN", "starting_structure": "a calculated one from the Alexandria database"}, "ground_state": {"method": "r²SCAN", "program": "our DFT code", "energy_above_hull_meV_per_atom": 77, "magnetic_order": "none"}, "notes_on_the_results": {"notes": ["Within 1.5 eV of the Fermi level the density of states, per eV and atom and averaged over about 0.1 eV, is highest (1.67) at the upper end of that range. Within 1.5 eV of the Fermi level it is lowest (0.22) at the lower end of that range."]}, "run_times": {"this_property": ["Our DFT code, r²SCAN single point with density of states (19 atoms, 100 k-points, 700-point k-mesh for the density of states): 4.5 min on 16 vCPUs (Intel Xeon)."]}}